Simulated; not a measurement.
{"film": "amorphous In–Sn oxide (In:Sn = 5:1)", "defect": "one added H", "series": "Added H atoms in amorphous In–Sn oxide (In:Sn = 5:1), from site to site", "method": "Plane-wave PAW DFT in our DFT code, at the one k-point (¼, ¼, ¼) and at the film's own fixed lattice. r²SCAN found the structures, with the middle of a smooth cutoff at 330 eV in the searches and then at 540 eV. HSE06, DD-PBE0 and HISS are single points at those structures, at 510 eV. DD-PBE0 has 1/ε∞ = 0.242 of exact exchange, by the film's calculated ε∞, and HISS is a double range-separated hybrid. An even number of electrons was relaxed without spin, and then tested for a lower magnetic state in r²SCAN, but in the hybrids only at saddles with a narrow gap. \"HSE06, relaxed\" is no single point, but has each structure converged again in HSE06. At each charge DFT relaxed starting structures about the site, and for a full shell that stayed there a learned potential proposed more. The lowest form at the site was taken, which needn't be the lowest in the cell. Where hops were searched, it then settled, step by step, into any lower minimum that it reaches with its electrons kept, either over less than 0.2 eV or, if that minimum is no hop away, by a way no higher than its lowest hop. Values are for the settled form unless they say otherwise. H was searched throughout one sphere, of radius 3.5 Å about an O, so its forms lie at different places. At +1 it's a hydroxyl. At −1 it was searched as H⁻ on metal, and separately as a hydroxyl beside two electrons that metals trap within 4.2 Å of the H, and a level takes the lower of those in each method unless it says otherwise. That second search mostly began by drawing two metals together as the O between them made way, or by making room for a lone pair on any Sn, Sb or Ge. It had no learned potential, hops or settling, so how fast its form arises is unknown, and charge 0 wasn't started from it. A formation energy has the Fermi level at the conduction edge, counts O from ½O₂ and H from ½H₂ at rest, and has Kumagai and Oba's correction for a charge's images. A level (q/q′) is the Fermi level at which those charges tie. Levels are counted from the same method's conduction edge in the perfect cell, with its atoms at rest, so a negative one is in the gap and a positive one in the band. That edge is at Γ, from a 2×2×2 mesh. Electrons that spread over more than a quarter of the atoms are the band's, and give no value. Atoms' shares and charges, lengths and harmonic wavenumbers are r²SCAN's. A free energy adds the ideal gas and three modes for each atom that comes or goes, and no other change in the film's vibrations or edges. To see whether the glass itself had relaxed, each full shell's form was undone, with any missing O put back in the best of up to 25 holes. A form one hop away wasn't, and may include such a gain. It's the end of one of the lowest few hops, and others may end lower. A metal counts as bonded to O and to H within 2.65 and 2.45 Å for In and 2.6 and 2.35 Å for Sn. A bond to O is broken or made if it passes that by 0.15 Å on both sides. Coordinates are in Å from the O, the vacant site, the H or the middle of two H.", "film's_making": "The film is modelled by 6 cubic and periodic cells of 155 atoms, with no surface and no hydrogen of their own. They're fully oxidised (In at +3, Sn at +4), so no cation dopes them, and they have no carriers. A learned potential cooled each from a melt, at 30 K/ps from 1,900 to 700 K, at no pressure. Its cations began mixed at random, and cells so small can't show whether they would separate. 3 more of this film's cells were dropped for beginning to crystallise. r²SCAN relaxed the cells to zero pressure, though a cube keeps a shear stress, mostly of 1 to 2 GPa, and aged them: it put a vacancy (neutral, and +2) or a proton at each O, or a hydride beside each metal atom, relaxed, undid that and relaxed again, and kept forms that were over 0.04 eV lower with no O–O or metal–metal bond. A wider search can still find lower ones. A sputtered or ALD film isn't made so, and its structure may differ.", "known_errors": "A random sample of defects was repeated, across some tens of amorphous oxides of In or Sn with various other cations. At the same structures, 34 r²SCAN levels differed in VASP by 0.03 eV, and 70 formation energies by 0.05 (root mean squares; 2 and 4% of the gap). From each method's conduction edge, 136 levels lay on average 0.53 eV higher in r²SCAN than in the RPA with G₀W₀'s edge, and 0.38 higher in HSE06 (20 and 14% of G₀W₀'s gap). DD-PBE0's and HISS's differed from the RPA's by 2 and 4% of it (root mean squares), though their gaps are 19 and 23% wider. None of those was a one-electron level, or that of a hydroxyl's own search. At 16 sites in ten oxides with other cations than In, Ga and Zn, about 50% more starts were added to r²SCAN's search for a hydroxyl at −1. Fourteen kept their energy within 0.05 eV. One came out 0.09 eV higher, and one 0.74 lower, which lowers its level by about a third of r²SCAN's gap. The following tests are of the same methods in amorphous In–Ga–Zn oxides. At 34 sites r²SCAN's search was repeated with twice the effort and another seed. Of their 60 forms, 49 kept their energy within 0.05 eV. Seven came out lower, by up to 0.4 eV (about 30% of r²SCAN's gap), and four higher, by up to 0.75. Forms in five compositions were relaxed again in cells eight times as large, in r²SCAN at the lower cutoff and with no new search. Some bare vacancies then gave their electrons to the band, and fell by 0.4 to 1.5 eV (30% of r²SCAN's gap or more), so the small cell can hold forms that a film wouldn't. They were all three neutral ones whose filled level lay within 0.3 eV of the conduction edge, three of 13 from there to 0.7, and seven of nine at +1 within 0.6, but none of 13 deeper forms. With electrons kept at the defect, 39 levels moved by 0.05 eV (root mean square; 4% of that gap), and 81 formation energies by 0.06, but 20 others, in which more than five atoms move over 0.5 Å, by 0.18 (15%). Those tests were made before the hydroxyl was searched at −1. With about twice the starts its energy stayed within 0.05 eV at 17 of 24 sites, fell at six, by up to 0.3 eV (about 25% of r²SCAN's gap), and rose at one, by 0.4. A site then also starts from the whole cell's other minima, which lowered about one in eight, by a median of 0.3 eV and up to 1.2. Others may be missed by as much. In cells eight times as large, 20 forms with two electrons trapped beside one H were relaxed again too. Five of the nine whose filled level lay over r²SCAN's conduction edge or within 0.3 eV of it gave them to the band, but none of 11 deeper ones. With their electrons kept, their levels moved by 0.05 eV (root mean square; 3% of r²SCAN's gap). With the hydroxyl, 13 r²SCAN levels differed in VASP by 0.02 eV (2% of the gap), and 11 lay on average 0.57 eV over the RPA's, HSE06's 0.36 over, DD-PBE0's 0.04 under and HISS's 0.06 over (19, 12, 1 and 2% of G₀W₀'s gap). The correction for images puts its whole charge at the H, which by a model of two point charges lowers its level by about 0.02 eV.", "lab_check": "Nothing that this method gives for defects in this film has been checked against measurements. Against six measured amorphous oxides with Sn or Mg, HSE06's gaps were on average 31% too narrow, and HISS's and DD-PBE0's 12 and 15% off (root mean squares). What follows is of the same method in oxides of In, Ga and Zn alone. We found no measured thermodynamic level or formation energy of this defect in an amorphous film, so those and their trends with composition are unchecked. r²SCAN and HSE06 make H a shallow donor in crystalline ZnO, In₂O₃ and β-Ga₂O₃, as H or muonium is observed to be, while DD-PBE0 and HISS put its (+1/−1) level 0.3 eV under β-Ga₂O₃'s conduction edge. In dense amorphous InGaZnO₄ each method makes the lowest H⁺ stabler than the lowest H⁻ up to the conduction edge, in all eight cells, and in HSE06 no neutral atom was stable at any of 58 sites, as measured carriers and muons imply. A hydroxyl beside two trapped electrons, which was searched after that check, is stabler than the cell's lowest H⁺ at the edge in one of them in DD-PBE0 and HISS, and in none in r²SCAN or HSE06. With no bar set, H⁻'s filled level there (at the 50 or so sites where it stood out from the valence band) was on average 27% shallower in HSE06 than a measured state that grows with H but may be OH's, and 3 to 6% deeper in HISS and DD-PBE0. Five of hydrogen's harmonic wavenumbers in crystalline ZnO and In₂O₃ were 5.3% from measured ones in r²SCAN (root mean square, with the stretches' anharmonicity taken out), which just misses our bar of 5%. HSE06's gap of amorphous InGaZnO₄ is 21% under measured ones, and DD-PBE0's and HISS's are 8 to 9% over.", "cell": {"atoms": "In50 Sn10 O95", "side_Å": 12.69, "film's_density_g/cm³": 6.92}, "site": "cell 6, site 109, an O that was chosen at random, apart from its cell's others", "cell's_gap_eV": {"r²SCAN": 1.0, "HSE06": 1.96, "DD-PBE0": 2.58, "HISS": 2.93, "HSE06, relaxed": 2.05}, "calculated_static_permittivity_in_the_correction": 17.0, "charges": [{"charge": "+1", "starting_structures": "55, of which 7 went to another place or bonding", "hydrogen_is": "a hydroxyl", "hydrogen": [{"nearest_O_Å": 0.993, "next_O_Å": 1.76, "between_those_O_Å": 2.73, "nearest_O's_metals": "In at 2.11 Å (5 O), In at 2.35 Å (6 O), In at 2.43 Å (6 O)", "Bader_charge_e": 0.6}], "from_the_chosen_site_Å": 3.22, "film's_change": {"furthest_move": "O by 0.41 Å"}, "atoms_within_3.5_Å_xyz": "H 0.00 0.00 0.00; O -0.54 -0.58 -0.60; O 0.77 0.72 1.42; In -2.46 -0.38 0.24; In 1.53 -1.26 1.76; In 0.69 -2.49 -1.22; O 2.64 -1.18 -0.15; In -0.77 0.24 -2.88; O -1.35 1.93 -1.88; O 0.99 -0.99 -2.68; O 0.64 -2.91 0.81; O -2.10 -0.31 2.25; In 0.19 2.97 -0.89; In 2.68 0.28 -1.67; O 1.53 1.96 -2.14; In -0.59 0.97 3.11", "H's_wavenumbers_cm⁻¹": [3158, 1105, 943], "formation_energy_eV": {"r²SCAN": -1.5, "HSE06": -1.4, "DD-PBE0": -1.13, "HISS": -1.04, "HSE06, relaxed": -1.36}, "of_which_the_images'_correction_in_r²SCAN_eV": 0.1, "to_add_for_a_free_energy_eV": {"for its H, against 0.05 bar of H₂": {"100 °C": 0.44, "250 °C": 0.57}}}, {"charge": "0", "searched_without": "any start from the hydroxyl beside trapped electrons, which with one electron may be a form too, and the lowest", "starting_structures": "2, of which 1 trapped their charge elsewhere in the film and 1 gave electrons to the conduction band", "no_form": "r²SCAN found none here, and the hybrids weren't tried."}, {"charge": "−1", "searched_as": "H⁻ on metal", "starting_structures": "45, of which 6 went to another place or bonding and 16 gave electrons to the conduction band", "hydrogen_is": "H on metal", "hydrogen": [{"nearest_O_Å": 2.594, "its_metals": "In at 1.93 Å (5 O), In at 2.15 Å (5 O)", "Bader_charge_e": -0.5}], "from_the_chosen_site_Å": 2.99, "film's_change": {"furthest_move": "O by 1.94 Å", "move_over_0.5_Å": "1 O", "bonds_broken": "2 In–O", "bonds_made": "2 In–O"}, "atoms_within_3.5_Å_xyz": "H 0.00 0.00 0.00; In -1.25 -1.37 -0.52; In -1.03 1.89 0.08; O 1.73 0.32 1.91; In -0.21 -0.13 2.67; O -2.62 0.47 -0.35; O -1.69 -1.41 1.56; In 2.42 -1.26 0.73; O -0.38 -1.36 -2.48; O -0.46 1.98 -2.02; O -1.38 1.53 2.14; O 1.00 2.88 0.49; O 2.37 -1.57 -1.36; O -0.31 -3.35 -0.47", "H's_wavenumbers_cm⁻¹": [1220, 762, 740], "highest_filled_Kohn–Sham_level_with_over_8%_on_H,_where_near_or_over_the_valence_edge_eV": {"r²SCAN": -0.98, "HSE06": -1.77, "DD-PBE0": -2.38, "HISS": -2.6, "HSE06, relaxed": -1.83}, "formation_energy_eV": {"r²SCAN": 1.87, "HSE06": 1.7, "DD-PBE0": 1.43, "HISS": 1.21, "HSE06, relaxed": 1.66}, "of_which_the_images'_correction_in_r²SCAN_eV": 0.06, "to_add_for_a_free_energy_eV": {"for its H, against 0.05 bar of H₂": {"100 °C": 0.28, "250 °C": 0.4}}}, {"charge": "−1", "searched_as": "a hydroxyl beside two trapped electrons", "starting_structures": "96, of which 70 gave electrons to the conduction band, 4 trapped their charge elsewhere in the film and 1 went to another place or bonding", "hydrogen_is": "a hydroxyl", "hydrogen": [{"nearest_O_Å": 1.012, "next_O_Å": 1.52, "between_those_O_Å": 2.53, "nearest_O's_metals": "In at 2.29 Å (6 O), In at 2.31 Å (4 O), In at 2.40 Å (6 O)", "Bader_charge_e": 0.61}], "trapped_electrons": {"of_the_highest_filled_level": "In with 4 O has 20% (and gains 0.55 e), In with 4 O has 18% (and gains 0.53 e)", "closest_of_those_metals": "In–In at 2.84 Å, against 3.65 in the perfect film"}, "from_the_chosen_site_Å": 3.32, "film's_change": {"furthest_move": "O by 1.84 Å", "move_over_0.5_Å": "1 O and 1 In", "bonds_broken": "3 In–O", "bonds_made": "3 In–O"}, "atoms_within_3.5_Å_xyz": "H 0.00 0.00 0.00; O 0.72 -0.32 -0.63; O -1.14 0.41 0.93; In -2.10 -0.87 -0.53; In 2.34 -0.29 1.02; In -0.99 2.59 0.78; In 1.50 1.50 -1.99; O 0.93 2.83 -0.23; O -1.34 -0.84 -2.59; In 0.65 -1.74 -2.43; O 2.97 0.89 -0.61; O 1.37 -0.19 2.96; O -2.03 -2.37 0.98; O -2.97 0.98 -1.01; O -0.08 -3.21 -1.07; O -0.50 2.22 -2.59", "H's_wavenumbers_cm⁻¹": [2715, 1223, 943], "trapped_electrons'_Kohn–Sham_level_eV": {"r²SCAN": -0.22, "HSE06": -0.72, "DD-PBE0": -1.32, "HISS": -1.25, "HSE06, relaxed": -0.85}, "formation_energy_eV": {"r²SCAN": 1.54, "HSE06": 1.34, "DD-PBE0": 1.07, "HISS": 1.08, "HSE06, relaxed": 1.3}, "of_which_the_images'_correction_in_r²SCAN_eV": 0.06, "to_add_for_a_free_energy_eV": {"for its H, against 0.05 bar of H₂": {"100 °C": 0.42}}, "relaxed_at_+1,_in_r²SCAN_at_the_lower_cutoff": {"over_the_form_given_at_+1_eV": 1.59, "film's_furthest_atom_from_its_first_place_Å": 1.01}}], "level_(+1/−1)_from_the_conduction_edge_eV": {"r²SCAN": 1.52, "HSE06": 1.37, "DD-PBE0": 1.1, "HISS": 1.06, "HSE06, relaxed": 1.33}, "that_level_with_each_form_at_−1_eV": {"searched as H⁻ on metal": {"r²SCAN": 1.69, "HSE06": 1.55, "DD-PBE0": 1.28, "HISS": 1.13, "HSE06, relaxed": 1.51}, "searched as a hydroxyl beside two trapped electrons": {"r²SCAN": 1.52, "HSE06": 1.37, "DD-PBE0": 1.1, "HISS": 1.06, "HSE06, relaxed": 1.33}}, "stable_charge_at_the_conduction_edge,_before_any_hop": {"r²SCAN": "+1", "HSE06": "+1", "DD-PBE0": "+1", "HISS": "+1", "HSE06, relaxed": "+1"}, "those_methods_agree_on_it": true, "notes": ["In the second form at −1, in r²SCAN, the highest filled level lies over the conduction edge or within 0.3 eV of it, so in a larger cell the band may take its electrons."], "note_on_the_runs": "A run of rough relaxations has up to four, with the time of all and the steps of the longest.", "run_times": ["rough r²SCAN relaxations of a search, in our DFT code, 58 runs (155 to 156 atoms): 73 to 1,950 s each on 4 vCPUs (AMD EPYC, Intel Xeon).", "relaxations with a learned potential, and not DFT, 2 runs (156 atoms): 6 s each on one shared H100.", "r²SCAN relaxation and single point, in our DFT code, 4 runs (155 to 156 atoms): 157 to 383 s each on 8 vCPUs (AMD EPYC, Intel Xeon).", "single points in HSE06, DD-PBE0, HISS, with the search for lower states, in our DFT code, 3 runs (156 atoms): 654 to 1,742 s each on 16 vCPUs (AMD EPYC, Intel Xeon).", "HSE06 relaxation and single point, in our DFT code, 3 runs (156 atoms): 343 to 939 s each on 16 vCPUs (AMD EPYC, Intel Xeon).", "r²SCAN force constants by finite differences, in our DFT code, 3 runs (156 atoms): 355 to 821 s each on 8 vCPUs (Intel Xeon).", "the molecule H₂ in each method, in our DFT code (2 atoms): 97 s on 8 vCPUs (AMD EPYC).", "single points in HSE06, DD-PBE0, HISS, with the search for lower states, in our DFT code (155 atoms): 38 s on one H100.", "HSE06 relaxation and single point, in our DFT code (155 atoms): 22 s on one H100.", "single points in r²SCAN, HSE06, DD-PBE0, HISS, with the search for lower states, in our DFT code (155 atoms): 3,739 s on 32 vCPUs (Intel Xeon).", "single points in HSE06, with the search for lower states, in our DFT code (155 atoms): 35 s on one H100."]}